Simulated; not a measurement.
{"material": "amorphous SiO₂/largely crystalline HfO₂ with an oxide layer of 75% Ba and 25% Mg", "family": "dipole layers between amorphous silica and largely crystalline hafnia", "design": {"dopant": "Ba", "codopant": "Mg", "share": 25}, "added_cations_1e14_per_cm2": {"Ba": 5.44, "Mg": 1.81}, "method": "Learned potentials made this structure. NEP89 quenched the two films, and PET-MAD relaxed them, and then, with every mass set to 25 u, melted the middle of the stack at 5000 K, held it at 3200 K for 4.5 ps, cooled it to 1400 K in 9 ps and then to 100 K, and relaxed it. r²SCAN at 500 eV (PAW, Γ point, dipole correction) then relaxed it for up to 12 steps, towards 0.12 eV/Å. Atoms tagged 0 stayed where the potentials put them, and those tagged 2 moved as one body. The undoped stacks' and crystalline oxides' values were calculated beforehand in the DFT code, with the same PAW files. A threshold shift is the vacuum step of a blank, which is the same stack with a layer of HfO₂, less this stack's.", "check_against_measurements": "This method missed its check: for six elements, differences between mean shifts were 0.32 V off, where 0.25 was allowed and predicting no change gives 0.44. That supports a large change's direction, and not its size. The other quantities are unchecked. No measured shift was compared for Ba.", "limits": "There is no silicon channel, gate metal or fixed charge, and the layer was put at the interface by hand. The potentials have no explicit long-range electrostatics. PET-MAD's energies favour large dipoles more than r²SCAN's do, so it probably exaggerates differences between layers. The slab's free faces can set its gap. The melt's height is fixed by an assumed volume for each oxide, which the added thickness mostly repeats.", "note": "This is one small glass. Its step scatters from glass to glass by 0.6 to 1.2 V, depending on the layer, so only the mean of many is a prediction. A state's shares are as the DFT code divides it among the atoms, and another division would give other shares.", "zero_of_the_shifts": "The blank only adds HfO₂ to HfO₂, which should shift nothing, yet its vacuum step lies 0.26 ± 0.05 V from that of the stack with no layer, for an unknown cause. So the zero of these shifts is unsure by about that much, and those from the blank were mostly more negative than the measured ones.", "threshold_shift_of_all_cells_V": {"mean": -1.314, "standard_error": 0.082, "cells": 126, "mean_from_the_stack_with_no_layer": -1.048}, "r2SCAN": {"vacuum_step_hafnia_less_silica_eV": 1.552, "slab_gap_eV": 2.482, "highest_filled_state_shares": {"O": 0.93, "Si": 0.0, "Hf": 0.01, "Ba": 0.02, "Mg": 0.03}, "lowest_empty_state_shares": {"O": 0.61, "Si": 0.38, "Hf": 0.0, "Ba": 0.01, "Mg": 0.0}, "threshold_shift_V": -2.518, "largest_force_left_eV_per_angstrom": 0.077, "dopants": {"Ba": {"effective_coordination_number": 5.58, "oxygen_bond_angstrom": 2.718, "share_of_its_oxygens_on_Si": 0.54, "share_of_its_oxygens_on_Hf": 0.5}, "Mg": {"effective_coordination_number": 3.49, "oxygen_bond_angstrom": 1.928, "share_of_its_oxygens_on_Si": 0.71, "share_of_its_oxygens_on_Hf": 0.14}}, "Si_O_Si_bridges": 43, "oxygens_on_one_Si": 10, "O_O_bonds": 0}, "HSE06_on_that_structure": {"vacuum_step_hafnia_less_silica_eV": 1.528, "slab_gap_eV": 3.38}, "structure_from_the_learned_potentials": {"cell_angstrom": [10.5, 10.5, 29.0], "elements": "O Si Si Si O O O Si O O O O O O O Si O O Si Si O O Si O O Si O O Si O Si O Si O Si O O O Si O O O O O Si Si O O O Si O O O O Si O O Si O O O O O Si O Si O Si Si Si O O O O Hf O O O Hf Hf O Hf O Hf Hf O O Hf O O O O Hf O O O O Hf Hf O O O Hf O O Hf O O O O Hf O Hf Hf O O Hf Hf Hf O O O O O O O O O Hf O O Hf Hf Hf Hf O O O O Hf O O O O O O O O O Ba Ba Mg O Mg O Ba Ba O Ba Ba", "tags": "0001010110010101001110110111000101111000000100001001010101111010110001011212121111122222121211121222222211212221121212112122121111212212112221111111111111111111", "positions_angstrom": [[7.743, 0.365, 5.499], [9.655, 6.299, 8.117], [7.18, 1.645, 6.374], [8.319, 6.706, 10.903], [1.966, 5.513, 5.701], [2.786, 3.92, 9.646], [10.245, 7.582, 7.332], [2.18, 9.133, 10.315], [1.599, 3.873, 16.316], [6.762, 8.245, 5.304], [7.498, 1.3, 7.952], [9.566, 0.841, 10.344], [8.402, 5.485, 7.467], [3.635, 9.122, 11.084], [0.429, 5.288, 8.039], [8.155, 0.699, 11.178], [3.124, 0.401, 6.725], [3.268, 7.054, 7.463], [1.033, 2.464, 15.685], [1.871, 3.94, 10.984], [7.125, 5.539, 11.171], [9.973, 4.476, 5.747], [5.928, 6.676, 10.854], [7.117, 7.804, 10.612], [5.882, 6.712, 7.292], [0.66, 6.714, 11.876], [7.657, 8.569, 14.456], [7.178, 10.382, 10.077], [1.796, 0.036, 7.595], [5.55, 1.588, 6.174], [4.544, 6.226, 8.05], [1.517, 0.08, 10.868], [3.195, 3.532, 8.142], [9.217, 6.649, 9.579], [3.173, 2.757, 13.5], [7.385, 2.034, 11.556], [1.211, 6.714, 13.353], [1.057, 1.199, 8.49], [6.973, 10.341, 8.501], [4.412, 6.795, 5.165], [4.245, 4.676, 7.667], [9.366, 8.758, 5.313], [4.045, 2.17, 8.25], [5.004, 7.086, 12.108], [7.913, 9.271, 5.893], [8.308, 4.665, 6.07], [7.144, 5.593, 5.266], [2.264, 9.379, 8.64], [2.941, 3.744, 12.187], [2.872, 6.86, 5.885], [5.365, 10.351, 8.143], [4.895, 6.379, 9.63], [7.734, 9.245, 7.542], [1.28, 7.886, 10.828], [6.051, 6.814, 5.68], [0.923, 2.605, 10.836], [7.751, 3.126, 6.044], [7.13, 9.784, 13.605], [8.309, 10.259, 12.484], [1.662, 2.439, 14.088], [0.827, 9.714, 13.996], [1.903, 3.441, 7.13], [9.495, 6.819, 12.001], [0.908, 4.65, 6.606], [1.003, 5.275, 11.132], [4.487, 8.611, 12.485], [0.64, 10.018, 6.624], [0.274, 8.526, 6.133], [4.538, 0.976, 7.292], [0.594, 1.217, 10.068], [1.712, 7.989, 5.495], [5.775, 9.608, 12.58], [8.714, 4.196, 19.797], [2.122, 5.852, 22.014], [9.712, 2.411, 19.72], [10.095, 2.357, 21.807], [8.674, 7.632, 19.987], [2.123, 9.352, 22.017], [4.556, 2.342, 19.64], [4.525, 5.844, 19.651], [5.721, 1.902, 18.02], [9.836, 5.9, 19.684], [8.387, 9.38, 18.113], [3.588, 9.351, 23.414], [6.253, 0.608, 22.312], [7.368, 2.359, 22.015], [4.84, 5.857, 21.83], [6.253, 7.606, 22.313], [3.152, 9.482, 17.995], [4.883, 0.605, 23.787], [3.436, 4.107, 19.934], [7.699, 4.108, 23.831], [9.862, 9.36, 19.699], [5.967, 4.062, 19.916], [3.188, 5.759, 18.025], [7.365, 9.358, 22.017], [0.608, 9.407, 18.104], [3.588, 2.351, 23.414], [8.845, 2.356, 23.395], [10.137, 7.607, 23.762], [7.697, 0.609, 23.83], [10.094, 5.856, 21.807], [3.587, 5.851, 23.412], [4.84, 9.357, 21.831], [0.73, 7.644, 20.074], [1.899, 0.66, 18.443], [2.44, 7.601, 23.831], [8.702, 0.594, 20.021], [2.44, 4.101, 23.83], [4.884, 7.603, 23.788], [1.008, 0.602, 22.295], [5.87, 6.066, 18.127], [1.951, 7.667, 18.193], [1.008, 4.101, 22.292], [3.429, 0.606, 19.922], [2.44, 0.601, 23.835], [7.243, 4.216, 18.205], [8.845, 5.855, 23.395], [1.939, 4.078, 18.465], [3.135, 2.369, 18.14], [10.139, 4.103, 23.763], [8.417, 6.007, 18.021], [10.136, 0.606, 23.763], [4.884, 4.105, 23.789], [5.976, 7.63, 20.193], [4.841, 2.358, 21.831], [5.97, 0.59, 20.229], [5.9, 9.37, 18.179], [4.49, 9.367, 19.661], [3.451, 7.614, 19.737], [2.123, 2.35, 22.017], [7.209, 7.662, 18.597], [1.008, 7.602, 22.292], [8.844, 9.356, 23.395], [7.194, 0.585, 18.648], [7.367, 5.857, 22.016], [0.643, 5.85, 18.162], [0.725, 4.163, 20.168], [7.698, 7.606, 23.829], [6.253, 4.107, 22.313], [10.093, 9.356, 21.807], [1.736, 7.476, 16.217], [0.73, 0.542, 20.154], [8.245, 2.314, 18.189], [3.681, 8.61, 13.835], [9.949, 2.467, 15.402], [6.824, 4.205, 16.291], [1.648, 1.076, 16.322], [3.506, 1.269, 12.917], [7.623, 2.895, 14.283], [4.559, 5.484, 15.81], [1.693, 0.52, 13.049], [4.294, 3.272, 14.486], [1.894, 8.207, 14.423], [0.586, 2.378, 18.321], [9.682, 10.114, 15.715], [5.022, 1.446, 10.954], [6.782, 0.566, 14.56], [10.353, 5.764, 15.715], [4.466, 0.65, 15.935]]}, "structure_after_r2SCAN": {"cell_angstrom": [10.5, 10.5, 29.0], "elements": "O Si Si Si O O O Si O O O O O O O Si O O Si Si O O Si O O Si O O Si O Si O Si O Si O O O Si O O O O O Si Si O O O Si O O O O Si O O Si O O O O O Si O Si O Si Si Si O O O O Hf O O O Hf Hf O Hf O Hf Hf O O Hf O O O O Hf O O O O Hf Hf O O O Hf O O Hf O O O O Hf O Hf Hf O O Hf Hf Hf O O O O O O O O O Hf O O Hf Hf Hf Hf O O O O Hf O O O O O O O O O Ba Ba Mg O Mg O Ba Ba O Ba Ba", "tags": "0001010110010101001110110111000101111000000100001001010101111010110001011212121111122222121211121222222211212221121212112122121111212212112221111111111111111111", "positions_angstrom": [[7.743, 0.365, 5.499], [9.655, 6.299, 8.117], [7.18, 1.645, 6.374], [8.244, 6.728, 10.878], [1.966, 5.513, 5.701], [2.694, 3.998, 9.563], [10.245, 7.582, 7.332], [2.08, 9.156, 10.304], [1.043, 4.399, 15.843], [6.762, 8.245, 5.304], [7.498, 1.3, 7.952], [9.524, 0.913, 10.376], [8.402, 5.485, 7.467], [3.503, 9.052, 11.098], [0.429, 5.288, 8.039], [8.083, 0.741, 11.18], [3.124, 0.401, 6.725], [3.268, 7.054, 7.463], [0.617, 2.94, 15.258], [1.798, 4.032, 10.904], [7.067, 5.557, 11.156], [9.973, 4.476, 5.747], [5.867, 6.686, 10.867], [7.038, 7.824, 10.601], [5.882, 6.712, 7.292], [0.579, 6.762, 11.752], [7.459, 8.512, 14.316], [7.185, 10.357, 10.059], [1.796, 0.036, 7.595], [5.55, 1.588, 6.174], [4.544, 6.226, 8.05], [1.508, 0.138, 10.793], [3.195, 3.532, 8.142], [9.143, 6.675, 9.549], [3.035, 3.048, 13.375], [7.245, 2.055, 11.461], [1.24, 6.811, 13.164], [1.057, 1.199, 8.49], [6.973, 10.341, 8.501], [4.412, 6.795, 5.165], [4.245, 4.676, 7.667], [9.366, 8.758, 5.313], [4.045, 2.17, 8.25], [4.926, 7.059, 12.117], [7.913, 9.271, 5.893], [8.308, 4.665, 6.07], [7.144, 5.593, 5.266], [2.264, 9.379, 8.64], [2.971, 3.972, 12.006], [2.872, 6.86, 5.885], [5.365, 10.351, 8.143], [4.857, 6.399, 9.624], [7.734, 9.245, 7.542], [1.103, 7.925, 10.659], [6.051, 6.814, 5.68], [0.922, 2.638, 10.811], [7.751, 3.126, 6.044], [6.936, 9.795, 13.561], [8.152, 10.296, 12.482], [1.434, 2.895, 13.733], [0.662, 9.93, 13.485], [1.903, 3.441, 7.13], [9.416, 6.846, 11.976], [0.908, 4.65, 6.606], [0.852, 5.314, 11.0], [4.347, 8.568, 12.487], [0.64, 10.018, 6.624], [0.274, 8.526, 6.133], [4.538, 0.976, 7.292], [0.552, 1.252, 10.052], [1.712, 7.989, 5.495], [5.602, 9.604, 12.504], [8.157, 4.767, 19.309], [1.545, 6.433, 21.522], [9.192, 2.978, 19.222], [9.518, 2.938, 21.315], [8.104, 8.224, 19.518], [1.546, 9.934, 21.525], [4.026, 2.92, 19.152], [3.97, 6.419, 19.166], [5.194, 2.478, 17.504], [9.277, 6.476, 19.221], [7.859, 9.956, 17.626], [3.012, 9.932, 22.922], [5.676, 1.19, 21.82], [6.791, 2.941, 21.523], [4.263, 6.439, 21.338], [5.676, 8.188, 21.821], [2.613, 9.994, 17.539], [4.306, 1.186, 23.295], [2.882, 4.704, 19.43], [7.122, 4.69, 23.339], [9.278, 9.958, 19.239], [5.412, 4.623, 19.442], [2.639, 6.372, 17.502], [6.788, 9.939, 21.525], [0.088, 10.022, 17.714], [3.011, 2.932, 22.922], [8.268, 2.938, 22.903], [9.561, 8.188, 23.27], [7.12, 1.191, 23.338], [9.517, 6.437, 21.315], [3.01, 6.433, 22.92], [4.263, 9.938, 21.339], [0.156, 8.205, 19.579], [1.381, 1.232, 18.024], [1.863, 8.182, 23.339], [8.135, 1.187, 19.531], [1.864, 4.683, 23.338], [4.307, 8.184, 23.296], [0.432, 1.183, 21.803], [5.355, 6.597, 17.654], [1.361, 8.198, 17.794], [0.432, 4.683, 21.8], [2.893, 1.161, 19.444], [1.863, 1.182, 23.343], [6.737, 4.809, 17.776], [8.268, 6.437, 22.903], [1.393, 4.652, 17.973], [2.592, 2.942, 17.692], [9.562, 4.684, 23.271], [7.906, 6.609, 17.567], [9.559, 1.188, 23.271], [4.307, 4.686, 23.296], [5.41, 8.219, 19.681], [4.264, 2.94, 21.339], [5.424, 1.169, 19.714], [5.349, 9.94, 17.671], [3.951, 9.91, 19.199], [2.882, 8.166, 19.305], [1.546, 2.932, 21.524], [6.679, 8.245, 18.109], [0.431, 8.184, 21.8], [8.267, 9.937, 22.903], [6.668, 1.166, 18.143], [6.79, 6.438, 21.524], [0.091, 6.372, 17.709], [0.158, 4.696, 19.666], [7.122, 8.187, 23.337], [5.676, 4.688, 21.821], [9.517, 9.938, 21.315], [0.851, 8.145, 15.855], [0.153, 1.174, 19.683], [7.725, 2.896, 17.668], [3.566, 8.531, 13.854], [9.584, 2.764, 14.823], [6.576, 4.882, 15.807], [1.243, 1.54, 15.868], [3.334, 1.5, 12.899], [7.143, 3.064, 14.255], [4.205, 5.987, 15.347], [1.44, 0.962, 12.924], [4.125, 3.549, 14.384], [1.61, 8.452, 14.134], [0.044, 2.918, 17.784], [9.546, 10.365, 15.35], [4.895, 1.309, 10.994], [6.538, 0.56, 14.486], [9.546, 6.306, 15.34], [4.036, 0.804, 15.67]]}, "run_times": ["melt and quench of 2 cells with the learned potential PET-MAD, 64 runs (160 atoms): 1,938 to 5,224 s each on 4 vCPUs (AMD EPYC, Intel Xeon).", "r²SCAN relaxation, 127 runs (160 atoms): 118 to 1,087 s each on 16 vCPUs (AMD EPYC, Intel Xeon).", "HSE06 single point, 4 runs (160 atoms): 480 to 941 s each on 16 vCPUs (AMD EPYC, Intel Xeon)."]}